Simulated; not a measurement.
{"formula": "Tl3Ge2Br7", "space_group": "I4/mmm", "property": "refractive index and optical absorption", "method": {"name": "r²SCAN+rVV10 by independent particles, moved to HSE06's gap, without excitons, local fields, phonons or spin–orbit coupling", "program": "dft", "known_error": "In our tests on 54 crystals with direct gaps over 1.2 eV, it missed the refractive index measured below the gap by 3% on average, while Abbe numbers were about a quarter too high, and absorption near the edge was often only half the measured."}, "notes": ["If p, d or f levels of Tl form a band edge, spin–orbit coupling mixes them, which can shrink the spread between polarisations.", "The onsets share the error of HSE06's gap. In our tests on 150 semiconductors to which it gave 1 to 4 eV, HSE06 missed the measured gap by 0.3 eV on average, and was up to about 1 eV too narrow in ionic ones.", "Coordinates of k are in the reciprocal axes of the conventional cell.", "The remaining notes are on the crystal's structure and ground state.", "Without spin–orbit coupling, the gap in r²SCAN+rVV10 of a halide of Tl or Pb is typically about 10% too narrow."], "caution": "Some of these results are doubtful; see the notes after them.", "structure": {"cell": {"a": 5.398, "c": 26.957}, "sites": [["Tl", "2a", 0, 0, 0], ["Tl", "4e", 0, 0, 0.1792], ["Ge", "4e", 0, 0, 0.3967], ["Br", "2b", 0, 0, 0.5], ["Br", "4e", 0, 0, 0.2969], ["Br", "8g", 0, 0.5, 0.0979]], "relaxed_in": "r²SCAN+rVV10", "starting_structure": "a calculated one from the Alexandria database"}, "values": {"refractive_index_at_long_wavelengths": 2.62, "electronic_permittivity": 6.88, "refractive_index_at_589_nm": 2.83, "refractive_index_at_589_nm_by_polarisation": {"across c": 2.88, "along c": 2.81}, "birefringence_at_long_wavelengths": 0.205, "birefringence_at_589_nm": 0.063, "abbe_number": null, "onset_of_direct_absorption_at_1_per_μm_eV": 1.3, "onset_above_band_gap_eV": 0.01, "onset_of_direct_absorption_at_10_per_μm_eV": 1.97, "direct_absorption_at_589_nm_per_μm": 11, "efficiency_of_an_ideal_solar_cell_0.5_μm_thick_by_direct_absorption_percent": 32.8}, "ground_state": {"method": "r²SCAN+rVV10", "program": "dft", "energy_above_hull_meV_per_atom": 53, "magnetic_order": "none"}, "notes_on_the_results": {"notes": ["Every transition is moved up by 0.34 eV, which makes the least direct gap 1.30 eV, as in HSE06. That is also its band gap, to within 0.02 eV.", "The transition across r²SCAN+rVV10's least direct gap, at the zone-boundary point k = (0.5, 0.5, 0), is allowed: its Kane energy 2|p|²/m is 4.1 eV, as a mean over polarisations (6.2 across c and 0.00 along c). Another strong transition lies only 0.04 eV higher, and isn't counted.", "Some polarisation reaches 1 per μm at 1.30 eV, and at 2.20 eV all of them do, a spread of 0.90 eV. By axis, it is first reached at 1.30 eV across c and 2.20 eV along c.", "Up to 8 eV, the mean ε₂, smoothed, has peaks of 4.9 at 2.8 eV, 6.9 at 3.7 eV and 7.5 at 5.1 eV.", "Light of 589 nm lies above the direct gap, so the index there is the real part of a complex one, which we haven't tested and which can change fast with the wavelength. The mean index doesn't rise from 656 nm to 486, where it is 2.95 and 2.85, so it has no Abbe number.", "Sunlight (AM1.5G) offers 35.9 mA/cm² above the band gap of 1.30 eV, of which a film 500 nm thick on a mirror, with no reflection at its front, absorbs 35.6. With only the radiative loss of a perfect absorber with that gap, a film's efficiency would be 32.8%.", "Spin–orbit coupling, which is left out, narrows the least direct gap by 0.09 eV, and may move the onsets by as much.", "If this is a halide perovskite, its gap with the coupling is far too narrow: in our tests by 0.5 eV with germanium, and by 1.5 in a static cubic cell with lead."]}, "run_times": {"this_property": ["HSE06 single point with band energies (12 atoms, 49 k-points, bands at 2 k-points): 74 s on 16 vCPUs (Intel Xeon).", "r²SCAN+rVV10 single point with independent-particle optics, 2 runs (12 atoms, 100 k-points): 31 s (1 k-point for the optics, 20 empty bands) and 7.8 min (68 empty bands) on 4 vCPUs (Intel Xeon).", "Together these used 53 vCPU-minutes."]}}